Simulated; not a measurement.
{"formula": "PbSn3Te4", "space_group": "Pm-3m", "property": "Raman spectrum", "method": {"name": "harmonic modes at Γ, from force constants by displacements in r²SCAN+rVV10", "program": "The DFT code, with our own scripts for the modes and their symmetries", "known_error": "In our tests on 40 insulators, half of 110 measured Raman lines were met within 1.4%, and nine in ten within 7%; none of those crystals had an imaginary mode at Γ."}, "notes": ["The k-points can move a metal's low modes far: in our tests a denser mesh raised one by half in one metal, and made a large imaginary one real in another.", "The vibrations are calculated without spin–orbit coupling, which can shift them with such heavy atoms.", "The remaining notes are on the crystal's structure and ground state.", "Without spin–orbit coupling, the gap in r²SCAN+rVV10 of a compound of Pb, Bi or Po can be far wider than the real one, as it is in PbTe and Bi₂Te₃."], "caution": "Some of these results are doubtful; see the notes after them.", "values": {"lines_allowed_by_symmetry": 0, "strongest_line_cm-1": null, "strongest_line_percent_of_area": null, "strongest_line_efficiency_1e-9_per_cm_per_sr": null, "total_efficiency_1e-9_per_cm_per_sr": null, "lines": [], "optical_modes_by_where_symmetry_allows_them": {"infrared": "5T1u", "neither Raman nor infrared": "2T2u"}}, "structure": {"cell": {"a": 6.375}, "sites": [["Pb", "1a", 0, 0, 0], ["Sn", "3c", 0, 0.5, 0.5], ["Te", "1b", 0.5, 0.5, 0.5], ["Te", "3d", 0.5, 0, 0]], "relaxed_in": "r²SCAN+rVV10", "starting_structure": "an ordered model of a disordered alloy, made by putting other elements into a structure from the Materials Project or the Crystallography Open Database and relaxing it with the learned potential PET-OMat"}, "ground_state": {"method": "r²SCAN+rVV10", "program": "dft", "energy_above_hull_meV_per_atom": 5, "magnetic_order": "none"}, "notes_on_the_results": {"notes": ["There is no first-order Raman line. Weaker scattering by pairs of phonons isn't calculated.", "No strongest line or area counts as a value, since the structure is unstable as calculated.", "An imaginary frequency means that in r²SCAN+rVV10 the crystal would distort along that vibration. Moving the atoms along the vibration at 36i cm⁻¹ would lower the space group to P4mm, R3m or Amm2, or further, depending on how its components are combined.", "An imaginary mode, T1u at 36i cm⁻¹, isn't Raman-active, and so isn't among the lines.", "Its harmonic spectrum, by frozen waves, isn't settled, since in the runs for the forces the crystal didn't keep the energy or the gap with which it relaxed. So its stability isn't known, and the same may have spoilt the numbers here."]}, "run_times": {"this_property": ["r²SCAN+rVV10 finite-difference Γ-point phonons with their ground state (8 atoms, 500 k-points): 86 s on 16 vCPUs (AMD EPYC)."]}}